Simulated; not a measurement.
{"formula": "YAlO3", "space_group": "Cmcm", "property": "phonon spectrum", "method": {"name": "harmonic phonons by finite displacements in r²SCAN", "program": "Our DFT code for the forces and phonopy 4.13 for the interpolation, with our own scripts for the force constants and sums", "known_error": "In our tests of r²SCAN, 11 of 136 crystals with a measured structure had an imaginary mode, and in 7 crystals whose lowest mode was at 20i to 73i cm⁻¹, VASP's lay within 9 cm⁻¹ of it."}, "notes": ["The force constants are from frozen waves at 6 distinct wavevectors, on a superlattice that is at least 13 Å across.", "The LO–TO splitting is from Born charges and ε∞ found by perturbation theory in our DFT code with r²SCAN.", "The zone's boundary is listed only where a wave doubles the cell.", "The dispersion's lines are in the reciprocal axes of the conventional cell, and run from Γ up to the wave that doubles the primitive cell. A point with * is interpolated, which is least sure for the lowest branches, and can make a real mode imaginary. At ζ = 0 the longitudinal modes have their shift for that direction.", "A negative frequency is an imaginary one.", "Wavevectors q are in the reciprocal axes of the conventional cell.", "The remaining notes are on the crystal's structure and ground state.", "The gap in r²SCAN is typically 20 to 30% too narrow, by our tests."], "caution": "Some of these results are doubtful; see the notes after them.", "structure": {"cell": {"a": 11.502, "b": 6.621, "c": 10.081}, "sites": [["Y", "4a", 0, 0, 0], ["Y", "8e", 0.3309, 0, 0], ["Al", "4c", 0, 0.3917, 0.25], ["Al", "8g", 0.1353, 0.8013, 0.25], ["O", "4c", 0, 0.9286, 0.25], ["O", "8f", 0, 0.3135, 0.0836], ["O", "8g", 0.1293, 0.5346, 0.25], ["O", "16h", 0.1775, 0.156, 0.588]], "relaxed_in": "r²SCAN", "starting_structure": "a calculated one from the Materials Project"}, "values": {"has_imaginary_modes": null, "highest_frequency_cm-1": 953, "optical_frequencies_at_gamma_cm-1": [-3, 65, 104, 111, 116, 123, 128, 134, 145, 158, 164, 167, 171, 178, 186, 188, 192, 200, 206, 208, 208, 209, 215, 222, 225, 234, 244, 246, 247, 249, 249, 255, 258, 263, 278, 305, 308, 314, 316, 322, 331, 339, 345, 347, 349, 367, 377, 383, 391, 398, 415, 417, 426, 442, 444, 446, 453, 464, 472, 503, 507, 528, 536, 537, 547, 634, 635, 637, 639, 681, 703, 725, 742, 778, 788, 790, 812, 813, 818, 830, 830, 833, 834, 848, 867, 874, 953], "frequencies_at_zone_boundary_cm-1": {"q = (1, 0, 0)": [62, 91, 93, 96, 97, 101, 107, 115, 120, 120, 122, 137, 144, 154, 156, 158, 162, 169, 176, 183, 185, 188, 191, 206, 208, 210, 210, 220, 221, 224, 256, 258, 269, 271, 274, 275, 276, 294, 295, 303, 327, 329, 333, 350, 357, 358, 370, 382, 386, 388, 395, 395, 412, 413, 417, 418, 419, 427, 430, 469, 478, 492, 495, 514, 517, 521, 522, 581, 619, 635, 640, 648, 688, 702, 710, 777, 778, 789, 805, 814, 814, 826, 834, 834, 846, 847, 862, 869, 879, 920], "q = (0, 0, 1/2)": [74, 74, 77, 77, 110, 110, 111, 111, 121, 121, 142, 142, 143, 143, 149, 149, 171, 171, 179, 179, 195, 195, 201, 201, 218, 218, 235, 235, 246, 246, 247, 247, 260, 260, 280, 280, 302, 302, 316, 316, 322, 322, 328, 328, 334, 334, 352, 352, 372, 372, 380, 380, 406, 406, 416, 416, 438, 438, 443, 443, 504, 504, 509, 509, 513, 513, 546, 546, 635, 635, 639, 639, 695, 695, 734, 734, 779, 779, 812, 812, 816, 816, 831, 831, 832, 832, 871, 871, 948, 948], "q = (1/2, 1/2, 0)": [76, 90, 94, 95, 100, 103, 106, 112, 125, 127, 127, 132, 137, 138, 153, 156, 163, 180, 181, 183, 184, 188, 188, 194, 208, 212, 213, 224, 228, 249, 254, 262, 270, 274, 275, 281, 283, 291, 300, 303, 308, 331, 332, 336, 340, 349, 367, 386, 391, 395, 401, 402, 403, 404, 406, 413, 428, 429, 439, 475, 477, 484, 492, 506, 520, 521, 551, 566, 624, 631, 642, 654, 672, 710, 732, 762, 779, 794, 797, 812, 813, 814, 836, 836, 852, 854, 854, 862, 904, 908], "q = (1/2, 1/2, 1/2)": [79, 79, 88, 88, 106, 106, 119, 119, 124, 124, 134, 134, 138, 138, 149, 149, 167, 167, 187, 187, 190, 190, 199, 199, 209, 209, 214, 214, 235, 235, 264, 264, 269, 269, 272, 272, 287, 287, 298, 298, 319, 319, 334, 334, 366, 366, 372, 372, 381, 381, 392, 392, 407, 407, 412, 412, 433, 433, 450, 450, 485, 485, 500, 500, 521, 521, 559, 559, 630, 630, 649, 649, 693, 693, 732, 732, 774, 774, 813, 813, 814, 814, 835, 835, 852, 852, 884, 884, 891, 891], "q = (1, 0, 1/2)": [90, 90, 103, 103, 103, 103, 119, 119, 126, 126, 128, 128, 138, 138, 152, 152, 164, 164, 170, 170, 202, 202, 202, 202, 208, 208, 211, 211, 220, 220, 258, 258, 265, 265, 273, 273, 280, 280, 294, 294, 323, 323, 358, 358, 366, 366, 370, 370, 394, 394, 395, 395, 411, 411, 413, 413, 422, 422, 439, 439, 484, 484, 499, 499, 521, 521, 563, 563, 628, 628, 645, 645, 695, 695, 727, 727, 782, 782, 814, 814, 820, 820, 834, 834, 850, 850, 874, 874, 898, 898]}, "dispersion_cm-1": {"(ζ, 0, 0)": {"ζ = 0": [-3, 0, 0, 0, 65, 104, 111, 116, 123, 128, 134, 158, 161, 164, 167, 171, 178, 188, 192, 194, 200, 206, 207, 208, 209, 215, 225, 234, 239, 244, 246, 247, 249, 255, 257, 258, 263, 278, 305, 308, 314, 316, 322, 339, 345, 347, 349, 367, 377, 383, 391, 398, 415, 417, 426, 430, 442, 444, 446, 464, 472, 483, 503, 507, 528, 536, 537, 547, 634, 635, 637, 661, 681, 703, 725, 777, 788, 790, 794, 813, 813, 818, 830, 830, 834, 848, 862, 867, 874, 954], "ζ = 1/2*": [45, 51, 71, 86, 87, 113, 116, 117, 127, 128, 131, 140, 145, 147, 156, 163, 173, 179, 179, 187, 187, 198, 202, 203, 206, 208, 216, 219, 225, 232, 241, 253, 261, 262, 267, 268, 291, 297, 301, 305, 320, 323, 330, 336, 344, 358, 365, 376, 380, 382, 398, 401, 413, 416, 417, 427, 427, 435, 437, 463, 479, 488, 507, 510, 511, 525, 527, 570, 630, 637, 638, 653, 684, 707, 713, 776, 783, 789, 801, 813, 814, 822, 832, 834, 841, 847, 862, 868, 876, 937], "ζ = 1": [62, 91, 93, 96, 97, 101, 107, 115, 120, 120, 122, 137, 144, 154, 156, 158, 162, 169, 176, 183, 185, 188, 191, 206, 208, 210, 210, 220, 221, 224, 256, 258, 269, 271, 274, 275, 276, 294, 295, 303, 327, 329, 333, 350, 357, 358, 370, 382, 386, 388, 395, 395, 412, 413, 417, 418, 419, 427, 430, 469, 478, 492, 495, 514, 517, 521, 522, 581, 619, 635, 640, 648, 688, 702, 710, 777, 778, 789, 805, 814, 814, 826, 834, 834, 846, 847, 862, 869, 879, 920]}, "(0, ζ, 0)": {"ζ = 0": [-3, 0, 0, 0, 65, 104, 111, 118, 123, 128, 134, 145, 158, 164, 167, 178, 186, 188, 192, 195, 200, 207, 208, 209, 211, 222, 225, 234, 234, 244, 246, 248, 249, 249, 255, 258, 263, 278, 305, 314, 314, 316, 322, 331, 339, 347, 349, 367, 377, 383, 391, 398, 415, 417, 426, 440, 442, 446, 453, 462, 464, 472, 505, 507, 528, 536, 537, 547, 635, 637, 639, 652, 703, 725, 736, 742, 781, 788, 790, 812, 813, 818, 830, 833, 834, 848, 865, 867, 874, 954], "ζ = 1/2*": [75, 79, 88, 96, 99, 100, 106, 106, 122, 124, 127, 133, 146, 148, 151, 151, 154, 175, 185, 185, 191, 197, 200, 206, 209, 209, 215, 220, 231, 234, 250, 257, 264, 272, 275, 280, 289, 290, 299, 310, 317, 326, 339, 340, 345, 349, 361, 383, 387, 389, 393, 398, 399, 408, 412, 423, 428, 430, 437, 468, 479, 482, 491, 513, 521, 523, 544, 570, 630, 636, 637, 647, 673, 710, 733, 764, 769, 797, 800, 812, 813, 814, 838, 840, 849, 852, 855, 858, 899, 912], "ζ = 1": [62, 91, 93, 96, 97, 101, 107, 115, 120, 120, 122, 137, 144, 154, 156, 158, 162, 169, 176, 183, 185, 188, 191, 206, 208, 210, 210, 220, 221, 224, 256, 258, 269, 271, 274, 275, 276, 294, 295, 303, 327, 329, 333, 350, 357, 358, 370, 382, 386, 388, 395, 395, 412, 413, 417, 418, 419, 427, 430, 469, 478, 492, 495, 514, 517, 521, 522, 581, 619, 635, 640, 648, 688, 702, 710, 777, 778, 789, 805, 814, 814, 826, 834, 834, 846, 847, 862, 869, 879, 920]}, "(0, 0, ζ)": {"ζ = 0": [0, 0, 0, 1, 65, 104, 111, 116, 123, 129, 134, 145, 158, 167, 171, 178, 186, 188, 192, 195, 200, 206, 207, 209, 215, 222, 225, 234, 244, 246, 247, 249, 249, 255, 258, 263, 278, 305, 308, 309, 314, 316, 331, 339, 345, 345, 349, 349, 367, 377, 383, 391, 398, 415, 417, 426, 442, 444, 446, 453, 464, 472, 503, 507, 536, 537, 546, 547, 634, 635, 637, 639, 681, 703, 725, 742, 777, 790, 809, 812, 813, 818, 830, 830, 833, 834, 867, 874, 943, 954], "ζ = 1/4*": [38, 41, 62, 65, 85, 97, 104, 116, 122, 129, 135, 145, 151, 160, 168, 172, 176, 183, 185, 188, 189, 197, 203, 206, 212, 221, 230, 236, 245, 246, 247, 247, 252, 267, 270, 271, 283, 307, 309, 315, 317, 319, 326, 330, 340, 345, 353, 358, 362, 363, 388, 393, 400, 412, 412, 421, 440, 442, 443, 443, 482, 489, 504, 506, 528, 530, 546, 546, 634, 635, 638, 639, 686, 701, 727, 740, 777, 785, 812, 812, 813, 818, 830, 831, 833, 833, 868, 873, 944, 952], "ζ = 1/2": [74, 74, 77, 77, 110, 110, 111, 111, 121, 121, 142, 142, 143, 143, 149, 149, 171, 171, 179, 179, 195, 195, 201, 201, 218, 218, 235, 235, 246, 246, 247, 247, 260, 260, 280, 280, 302, 302, 316, 316, 322, 322, 328, 328, 334, 334, 352, 352, 372, 372, 380, 380, 406, 406, 416, 416, 438, 438, 443, 443, 504, 504, 509, 509, 513, 513, 546, 546, 635, 635, 639, 639, 695, 695, 734, 734, 779, 779, 812, 812, 816, 816, 831, 831, 832, 832, 871, 871, 948, 948]}}, "density_of_states": {"bin_width_cm-1": 50, "percent_of_modes": [0, 5, 11, 10, 8, 9, 7, 8, 9, 4, 4, 2, 4, 2, 2, 3, 8, 4, 1, 0], "percent_imaginary": "<0.1"}, "mean_frequency_cm-1": null, "zero_point_energy_meV_per_atom": null, "vibrational_entropy_J_per_K_mol_atoms": null, "isochoric_heat_capacity_J_per_K_mol_atoms": null}, "ground_state": {"method": "r²SCAN", "program": "our DFT code", "energy_above_hull_meV_per_atom": 76, "magnetic_order": "none"}, "notes_on_the_results": {"notes": ["It isn't settled whether any mode is imaginary. The lowest calculated mode is 3i cm⁻¹ at Γ. That mode's stiffness is within the calculation's noise of zero. It has 77% of its kinetic energy on O and 22% on Y. O moves furthest.", "The optical frequencies at Γ are without the shift of the longitudinal modes, which takes none above the highest.", "The sums over the modes don't count as values, since they need every mode to be real, which is in doubt. The sums over the zone give a mean frequency of 405 cm⁻¹, a zero-point energy of 75.3 meV per atom, and at 298 K an entropy of 17.9 and a heat capacity of 18.0 J/(K·mol of atoms). The lowest gap in the spectrum runs from 581 to 619 cm⁻¹.", "The remaining notes are on the crystal's structure and ground state.", "The crystal lies 76 meV per atom above another structure of this formula, one from the Materials Project in space group Pnma."]}, "run_times": {"this_property": ["Our DFT code, r²SCAN single point (30 atoms, 32 k-points): 24 s on 4 vCPUs (AMD EPYC).", "Our DFT code, r²SCAN single point, 121 runs: from 9 s (30 atoms, 32 k-points) to 27 s (60 atoms, 16 k-points) on 16 vCPUs (AMD EPYC), summing to 32 min.", "Our DFT code, r²SCAN DFPT permittivity and Born charges with their ground state (30 atoms, 24 k-points, further k-points of its own for the field's response): 22 s on 16 vCPUs (AMD EPYC).", "phonopy, phonon spectrum and thermal properties from given force constants (30 atoms): 29 s on 4 vCPUs (Intel Xeon).", "phonopy, phonon density of states from given force constants (30 atoms): 10 s on 4 vCPUs (Intel Xeon).", "phonopy, phonon dispersion from given force constants (30 atoms): 3 s on 4 vCPUs (Intel Xeon).", "Together these used 8.6 vCPU-hours."]}}